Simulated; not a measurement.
{"formula": "BaPtPuS3", "space_group": "Cmcm", "property": "effective masses", "method": {"name": "r²SCAN without spin–orbit coupling or phonons, as the bare bands' conductivity masses, averaged over each edge's carriers at 300 K", "program": "The DFT code and BoltzTraP2 26.3.1", "known_error": "We have no test on magnets or on bands as narrow as its electrons', whose masses depend strongly on the functional, and whose real carriers often hop as small polarons."}, "notes": ["A carrier's mass is the harmonic mean over directions.", "The distance to the next band is the least at one k-point, among the states within 0.1 eV of the edge.", "The moments are held in their order, which a real crystal may have lost at 300 K. Another order, even of nearly the same energy, can halve or double a heavy mass.", "Values are capped at 50 mₑ. A heavier mass is only rough, and the interpolation's noise can make it far too light.", "In reality an actinide's 5f bands are much changed by spin–orbit coupling and by correlation, which are left out, so the figures for any edge that is made of them are only a rough guide.", "Coordinates of k are in the reciprocal axes of the conventional cell.", "The remaining notes are on the crystal's structure and ground state.", "A partly filled 5f shell has several states in r²SCAN, and a calculation can end in one that is up to 0.1 eV per atom above the lowest, with another gap and another ranking of the magnetic orders.", "r²SCAN puts the filled 5f levels of plutonium too high and the empty ones too low, so the real gap may be much wider than r²SCAN's.", "r²SCAN can choose the wrong magnetic order, or give one to a crystal that really has none."], "caution": "Some of these results are doubtful; see the notes after them.", "structure": {"cell": {"a": 4.029, "b": 13.842, "c": 10.066}, "sites": [["Ba", "4c", 0, 0.2537, 0.25], ["Pt", "4c", 0, 0.5291, 0.25], ["Pu", "4a", 0, 0, 0], ["S", "4c", 0, 0.9259, 0.25], ["S", "8f", 0, 0.3656, 0.558]], "relaxed_in": "r²SCAN", "starting_structure": "a calculated one from the Alexandria database"}, "values": {"electron_mass_mₑ": 16, "electron_masses_by_direction_mₑ": {"along a": 8.1, "along c": 19, "along b": "over 50"}, "electron_density_of_states_mass_mₑ": 13, "effective_density_of_conduction_states_at_300_K_per_cm3": 1.2e+21, "conduction_bottom_at": "near k = (0.44, 0, 0.5)", "distance_to_the_next_conduction_band_of_its_spin_eV": 0.06, "hole_mass_mₑ": 2.1, "hole_masses_by_direction_mₑ": {"along a": 1.1, "along b": 3.2, "along c": 5.3}, "hole_density_of_states_mass_mₑ": 4.0, "effective_density_of_valence_states_at_300_K_per_cm3": 2e+20, "valence_top_at": "zone-boundary point k = (0, 1, 0)", "distance_to_the_next_valence_band_of_its_spin_eV": 0.0}, "ground_state": {"method": "r²SCAN", "program": "dft", "energy_above_hull_meV_per_atom": 72, "magnetic_order": "antiferromagnetic"}, "notes_on_the_results": {"notes": ["Electrons, whose edge lies at a point near k = (0.44, 0, 0.5): 8.08 mₑ along a, 19.4 along c and 90 along b, with a harmonic mean of 16.1. Their density-of-states mass, with all bands and valleys, is 13.3 mₑ. At the edge's own wavevector, the next band of its spin lies 0.21 eV higher. Among the states within 0.1 eV of the edge, that vertical distance falls to about 0.06 eV.", "HSE06 puts the conduction bottom near k = (0.33, 0, 0), so the electrons' masses may differ from these.", "HSE06 puts the valence top at zone-boundary point k = (0, 1, 0.5), so the holes' masses may differ from these.", "The gap of these bands, 0.15 eV, is well under HSE06's, 0.50, so their edges may be other states than the real ones, or have other shapes.", "The remaining notes are on the crystal's structure and ground state.", "The ground state's moments on plutonium are the spins alone, without the orbital moments that spin–orbit coupling brings. The real moments on plutonium, and their order, may be quite different, or they may vanish.", "Against the structure on which the magnetic orders were first compared, the lowest one's relaxation strains the crystal by up to 1.8% and shifts atoms by up to 0.06 Å."]}, "run_times": {"this_property": ["r²SCAN single point with band energies, 6 runs (12 atoms, 144 k-points, spin-polarised): from 84 s (bands at 56 k-points) to 2.0 min (bands at 290 k-points) on 16 vCPUs (Intel Xeon), summing to 9.9 min.", "BoltzTraP2, band interpolation and Boltzmann transport (12 atoms, 14 bands, 738 irreducible k-points): 34 s on 4 vCPUs (AMD EPYC).", "Together these used 2.7 vCPU-hours."]}}